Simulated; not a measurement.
{"formula": "CrSb2S6", "space_group": "C2/m", "property": "relaxed structure and formation energy", "method": {"name": "r²SCAN+rVV10", "program": "dft", "known_error": "On layered crystals in our tests, it missed measured formation enthalpies by 0.08 eV per atom and volumes by 1.9% on average. Its competing phases and elements may have used any of our builds. Put on one zero, their energies agreed within 0.13 meV per atom in nine of ten, but about one magnetic run in fifty ended in another state."}, "notes": ["A learned potential took the relaxation's first steps, and DFT finished it. No distortion of lower symmetry was looked for, except any that an order of spins or orbitals brings, so the crystal may be unstable against one.", "The values with spin–orbit coupling rest on a further run, with no atom moved and the spins started along c. All the others leave it out.", "The hull is built from a list of measured and predicted phases of these elements, in the same method. Most of those were relaxed by a learned potential and then loosely by DFT, which in a few left the potential's cell as it was.", "In our tests the cohesive energies of 22 transition metals missed by 0.4 eV per atom on average, and a compound carries its elements' errors in proportion.", "The states at the Fermi level are averaged over about 0.1 eV.", "A label such as S1 counts that element's sites, in the structure's order.", "Our list of phases has no other structure of this formula, so none was compared.", "Without a U, r²SCAN+rVV10 can turn an insulating sulfide or selenide with moments into a metal, as r²SCAN did GaV₄S₈ in our tests, though most such metals had no gap in HSE06 either.", "r²SCAN+rVV10 can give a metal moments that are too large, or that the real one lacks, and can choose the wrong order."], "caution": "Some of these results are doubtful; see the notes after them.", "structure": {"cell": {"a": 15.557, "b": 3.601, "c": 7.197, "beta": 103.2}, "sites": [["Cr", "2a", 0, 0, 0], ["Sb", "4i", 0.3394, 0, 0.6729], ["S", "4i", 0.1587, 0, 0.074], ["S", "4i", 0.1653, 0, 0.5889], ["S", "4i", 0.5033, 0, 0.7743]], "relaxed_in": "r²SCAN+rVV10", "before_relaxation": {"source": "a calculated one from the Alexandria database", "space_group": "C2/m", "cell": {"a": 16.703, "b": 3.64, "c": 7.949, "beta": 109.5}, "sites": [["Cr", "2a", 0, 0, 0], ["Sb", "4i", 0.3389, 0, 0.6738], ["S", "4i", 0.1506, 0, 0.089], ["S", "4i", 0.1715, 0, 0.5715], ["S", "4i", 0.4991, 0, 0.797]]}}, "values": {"formation_energy_eV_per_atom": -0.427, "energy_above_hull_meV_per_atom": 57, "cohesive_energy_eV_per_atom": 3.52, "band_gap_eV": 0.0, "states_at_fermi_level_per_eV_per_atom": 0.26, "unenhanced_sommerfeld_coefficient_mJ_per_K2_per_mol_of_atoms": 0.61, "density_g_per_cm3": 4.13, "volume_Å3_per_atom": 21.81, "magnetic_order": "antiferromagnetic", "kind_of_order_is_decided_in_this_method": false, "net_moment_μB_per_formula_unit": 0.0, "formation_energy_with_spin_orbit_eV_per_atom": -0.421, "band_gap_with_spin_orbit_eV": 0.0, "states_at_fermi_level_with_spin_orbit_per_eV_per_atom": 0.26, "dimensions_of_bonding": 2, "is_polar": false, "nearest_neighbours_Å": {"Cr–S": 2.4, "Sb–S": 2.49}, "neighbours": {"Cr": "6 S (2 at 2.40 and 4 at 2.43 Å) [CrS₆ octahedron, angles 85 to 95°]", "Sb": "6 S at 2.49 to 2.64 Å [SbS₆ octahedron, angles 87 to 94°]", "S1": "1 Cr at 2.40 Å and 2 Sb at 2.56 Å", "S2": "3 Sb (2 at 2.59 and 1 at 2.64 Å)", "S3": "2 Cr at 2.43 Å and 1 Sb at 2.49 Å"}, "shortest_distances_of_other_pairs_Å": {"Cr–Sb": 3.51, "Cr–Cr": 3.6, "Sb–Sb": 3.6}, "lowest_mixture_of_other_formulas": [{"formula": "CrSbS3", "space_group": "Pnma", "share_of_atoms": 0.556, "formation_energy_eV_per_atom": -0.712, "structure_is_from": "the Materials Project"}, {"formula": "Sb2S3", "space_group": "Pnma", "share_of_atoms": 0.278, "formation_energy_eV_per_atom": -0.319, "structure_is_from": "the Materials Project"}, {"formula": "S", "share_of_atoms": 0.167}], "energy_above_that_mixture_meV_per_atom": 57}, "notes_on_the_results": {"notes": ["Through its 6 S, Cr shares edges with 2 Cr and 4 Sb. Through its 6 S, Sb shares edges with 2 Cr and 4 Sb.", "The strongest bonds, judged by their lengths, form layers, and the shortest contact between those is S–S at 3.52 Å.", "The formation energy is relative to antiferromagnetic bcc Cr, rhombohedral Sb and orthorhombic S₈.", "The magnetic order is undecided, since the lowest states are too close to rank with confidence.", "Its electrons could fill whole bands, but these overlap the next by at least 0.73 eV."]}, "run_times": {"relaxation_and_ground_state": ["The learned potential PET-OMat, first guess at the structure, which DFT may not use (9 atoms): 11 s on 4 vCPUs (AMD EPYC).", "r²SCAN+rVV10 single point (9 atoms, 60 k-points, spin-polarised): 10 s on 4 vCPUs (AMD EPYC).", "r²SCAN+rVV10 single point, 18 runs (light settings): from 6 s (9 atoms, 270 k-points) to 37 s (36 atoms, 72 k-points, spin-polarised) on 16 vCPUs (AMD EPYC), summing to 4.3 min.", "r²SCAN+rVV10 relaxation, 8 runs (spin-polarised): from 17 s (9 atoms, 192 k-points, 10 steps) to 2.2 min (36 atoms, 160 k-points, 5 steps) on 16 vCPUs (AMD EPYC), summing to 6.8 min.", "r²SCAN+rVV10 single point with band energies (18 atoms, 320 k-points, bands at 176 k-points, spin-polarised): 83 s on 16 vCPUs (AMD EPYC).", "r²SCAN+rVV10 single point with density of states (18 atoms, 56 k-points, 448-point k-mesh for the density of states, spin-polarised): 30 s on 16 vCPUs (AMD EPYC).", "r²SCAN+rVV10+SOC single point with density of states (18 atoms, 56 k-points, 448-point k-mesh for the density of states): 1.8 min on 16 vCPUs (AMD EPYC).", "Together these used 4.0 vCPU-hours."]}}